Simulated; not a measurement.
{"material": "Ta₂AlC on Si(001)", "family": "metallic compounds on silicon and germanium", "design": {"semiconductor": "Si", "face": "(001)", "contact": "Ta2AlC"}, "name": "Ta₂AlC on Si(001)", "semiconductor": "Si", "semiconductor_face": "(001)", "contact": "Ta2AlC", "contact_structure": "MAX phase", "contact_space_group": "P6_3/mmc", "spin": "none, so any magnetic order is left out", "terminating_element": null, "segregated_element": null, "method": "Periodic cells of alternating semiconductor and contact, each with two interfaces and its own orientation of the contact, which takes the strain. The learned potential PET-MAD chose each cell's endings and arrangement. Our DFT code then relaxed all but the semiconductor's middle in r²SCAN (PAW, 480 eV). A barrier joins r²SCAN's Fermi level to the bulk's HSE06 band edges through the electrostatic potential in that middle, with spin–orbit coupling in the valence edge. It and the interface energy are means of the cell's two interfaces. The interface energy is against the bulk semiconductor and the strained contact, whose strain energy is the learned potential's, at the chemical potentials given, which are in the middle of any range that is left free, and against the pure element for any added atoms. That with no reservoir has each cell at the potentials that favour it least, of those that the two crystals allow. A relaxation has settled once its forces are under 0.12 eV/Å and the next step promises under 0.03 eV, or once they are under 0.35 eV/Å and two steps have gained under 0.03 eV.", "check_against_measurements": {"summary": "This method failed its comparison with measurements on such contacts. Against published barriers of 12 compound contacts on Si and Ge, half of them sputtered nitrides and most with one reading, it was 0.30 eV off (root mean square). The difference between two contacts was 0.36 eV off, which is worse than the 0.26 eV of predicting none, and had the right sign in only 7 of 18 pairs that differ by 0.2 eV or more. Three of the nitrides, including the worst miss, had an amorphous layer at the interface, which the calculation lacks, but it fails without them too. SiGe and interface energies are unchecked. So these values are this method's, and aren't known to be a real contact's.", "properties": {}}, "notes": ["every interface is clean and at 0 K; the search lets the outer 3 to 4 Å of each crystal mix, which for a reactive metal can take up most or all of the contact, as that may be only 11 Å thick", "the search is short and can miss the lowest arrangement, and the barriers have no image lowering or band bending", "the k-mesh is shifted to leave out the zone's centre, so states at a band's very edge aren't sampled; a negative barrier means that the Fermi level lies in the band, and its size is rough", "VASP supplied the band edges' small steps from the k-mesh to the true extrema, and the spin–orbit shift"], "electron_barrier_eV": 0.22, "hole_barrier_eV": 0.9, "hse06_band_gap_eV": 1.12, "interface_energy_J_per_m2": 0.82, "interface_energy_with_no_reservoir_J_per_m2": 1.84, "values_are": "means over the cells", "cells_without_a_result": 0, "barrier_standard_error_eV": 0.1, "barrier_standard_error_is": "from the 0.14 eV by which such a contact's cells usually scatter", "chemical_potentials_against_the_elements_eV": {"Si": 0.0, "Ta": -0.41, "Al": -0.83, "C": -0.83}, "cells": [{"contact_face": "(0001)", "contact_strains_percent": [2.1, -1.8], "area_angstrom2": 74.0, "formula": "C36Al27Si80Ta74", "electron_barrier_eV": 0.24, "hole_barrier_eV": 0.88, "interface_energy_J_per_m2": 0.9, "k_mesh": [6, 2, 1], "largest_force_eV_per_angstrom": 0.066, "relaxation_settled": true, "thickest_mixed_layer_angstrom": 0.5, "contact_atoms": 137, "contact_atoms_over_3.6_angstrom_from_the_semiconductors": 109, "structure_from_the_learned_potential": {"lattice_angstrom": [[3.846, 3.846, 0.0], [-11.539, 7.693, 0.0], [-3.43, 1.475, 47.554]], "species": ["Ta", "Ta", "Ta", "Ta", "Ta", "Ta", "Ta", "Ta", "Ta", "C", "C", "C", "C", "C", "C", "C", "C", "C", "Ta", "Ta", "Ta", "Ta", "Ta", "Ta", "Ta", "Ta", "Ta", "Si", "Si", "Si", "Si", "Si", "Ta", "Si", "Si", "Si", "Si", "Si", "Si", "Si", "Si", "Si", "Si", "Si", "Si", "Si", "Si", "Si", "Si", "Si", "Si", "Si", "Si", "Si", "Si", "Si", "Si", "Si", "Si", "Si", "Si", "Si", "Si", "Si", "Si", "Si", "Si", "Si", "Si", "Si", "Si", "Si", "Si", "Si", "Si", "Si", "Si", "Si", "Si", "Si", "Si", "Si", "Si", "Si", "Si", "Si", "Si", "Si", "Si", "Si", "Si", "Si", "Si", "Si", "Si", "Si", "Si", "Si", "Si", "Si", "Si", "Si", "Si", "Ta", "Si", "Si", "Si", "Si", "Si", "Ta", "Ta", "Ta", "Ta", "Ta", "Ta", "Ta", "Ta", "Ta", "C", "C", "C", "C", "C", "C", "C", "C", "C", "Ta", "Ta", "Ta", "Ta", "Ta", "Ta", "Ta", "Ta", "Ta", "Al", "Al", "Al", "Al", "Al", "Al", "Al", "Al", "Al", "Ta", "Ta", "Ta", "Ta", "Ta", "Ta", "Ta", "Ta", "Ta", "C", "C", "C", "C", "C", "C", "C", "C", "C", "Ta", "Ta", "Ta", "Ta", "Ta", "Ta", "Ta", "Ta", "Ta", "Al", "Al", "Al", "Al", "Al", "Al", "Al", "Al", "Al", "Ta", "Ta", "Ta", "Ta", "Ta", "Ta", "Ta", "Ta", "Ta", "C", "C", "C", "C", "C", "C", "C", "C", "C", "Ta", "Ta", "Ta", "Ta", "Ta", "Ta", "Ta", "Ta", "Ta", "Al", "Al", "Al", "Al", "Al", "Al", "Al", "Al", "Al"], "cartesian_positions_angstrom": [[-1.212, 6.362, -14.604], [-2.039, 3.332, -14.588], [-4.217, 5.512, -14.586], [-8.472, 9.772, -14.557], [-3.336, 8.494, -14.558], [0.958, 4.177, -14.559], [-9.321, 6.777, -14.542], [0.071, 1.221, -14.544], [-6.316, 7.614, -14.534], [0.508, 5.898, -13.393], [-2.471, 5.081, -13.391], [-6.739, 9.343, -13.32], [-7.578, 6.321, -13.302], [-5.478, 4.242, -13.315], [-9.737, 8.514, -13.288], [-4.602, 7.211, -13.276], [2.642, 3.801, -13.261], [-0.332, 2.921, -13.273], [-3.733, 3.805, -12.187], [-7.997, 8.06, -12.106], [-7.192, 11.073, -12.086], [-0.779, 4.67, -12.117], [-2.896, 6.79, -12.062], [-5.02, 8.924, -11.988], [1.367, 2.486, -11.99], [-1.686, 1.692, -11.98], [-5.879, 5.916, -11.893], [-3.798, 5.204, -10.119], [0.144, 6.126, -10.117], [0.071, 1.122, -10.077], [-7.833, 9.651, -10.041], [-7.825, 6.625, -10.025], [-3.841, 7.833, -9.609], [-1.822, 5.785, -8.939], [-5.782, 5.849, -8.95], [-5.858, 9.575, -8.815], [-1.81, 1.866, -8.854], [1.81, 1.953, -8.751], [-1.954, 7.72, -7.543], [-1.851, 3.861, -7.543], [-5.716, 7.681, -7.443], [-9.613, 7.665, -7.465], [1.858, 3.86, -7.423], [3.832, 3.837, -6.118], [-3.81, 7.69, -6.088], [-7.69, 7.688, -6.124], [-0.029, 3.86, -6.079], [-3.818, 3.853, -6.194], [0.0, 1.923, -4.76], [-7.693, 5.77, -4.76], [-7.693, 9.616, -4.76], [0.0, 5.77, -4.76], [-3.846, 5.77, -4.76], [-5.77, 9.616, -3.4], [-1.923, 5.77, -3.4], [-5.77, 5.77, -3.4], [1.923, 1.923, -3.4], [-1.923, 1.923, -3.4], [-9.616, 7.693, -2.04], [-1.923, 7.693, -2.04], [-5.77, 7.693, -2.04], [1.923, 3.846, -2.04], [-1.923, 3.846, -2.04], [-3.846, 7.693, -0.68], [0.0, 3.846, -0.68], [-3.846, 3.846, -0.68], [-7.693, 7.693, -0.68], [3.846, 3.846, -0.68], [-7.693, 5.77, 0.68], [0.0, 5.77, 0.68], [-3.846, 5.77, 0.68], [-7.693, 9.616, 0.68], [0.0, 1.923, 0.68], [-1.923, 5.77, 2.04], [1.923, 1.923, 2.04], [-1.923, 1.923, 2.04], [-5.77, 5.77, 2.04], [-5.77, 9.616, 2.04], [-1.923, 7.693, 3.4], [1.923, 3.846, 3.4], [-1.923, 3.846, 3.4], [-5.77, 7.693, 3.4], [-9.616, 7.693, 3.4], [0.0, 3.846, 4.76], [-7.693, 7.693, 4.76], [3.846, 3.846, 4.76], [-3.846, 3.846, 4.76], [-3.846, 7.693, 4.76], [0.031, 5.767, 6.088], [-7.728, 9.629, 6.08], [0.024, 1.927, 6.192], [-3.848, 5.763, 6.122], [-7.714, 5.759, 6.116], [-5.84, 9.622, 7.423], [-5.774, 5.735, 7.46], [-1.875, 5.754, 7.442], [-9.55, 9.625, 7.544], [-1.958, 1.944, 7.537], [-5.887, 7.71, 8.752], [-9.509, 7.628, 8.852], [-2.02, 7.647, 8.815], [-1.943, 3.915, 8.941], [2.015, 3.857, 8.944], [-0.002, 5.892, 9.607], [-3.983, 4.684, 10.022], [-3.994, 7.71, 10.042], [-7.631, 6.877, 10.074], [0.14, 0.346, 10.114], [0.032, 3.264, 10.113], [-2.041, 3.978, 11.885], [-9.384, 7.447, 11.977], [-6.333, 8.242, 11.987], [-1.182, 6.986, 11.986], [0.943, 4.851, 12.056], [-7.199, 5.288, 12.082], [-8.479, 10.426, 12.109], [-4.162, 6.12, 12.104], [0.103, 1.867, 12.184], [-5.058, 9.554, 13.257], [-8.034, 8.675, 13.268], [-0.765, 5.271, 13.271], [-5.899, 6.576, 13.286], [-1.64, 2.303, 13.311], [-3.741, 4.38, 13.298], [-2.902, 7.403, 13.316], [1.37, 3.142, 13.385], [-11.043, 7.804, 13.389], [-7.628, 6.977, 14.541], [-2.476, 5.673, 14.531], [-6.74, 9.931, 14.555], [-5.482, 4.838, 14.541], [-3.343, 2.708, 14.557], [-4.632, 7.836, 14.557], [-9.738, 9.086, 14.584], [-0.378, 3.575, 14.583], [2.626, 4.425, 14.602], [-4.211, 6.096, 16.788], [-1.233, 6.953, 16.79], [-6.362, 8.217, 16.8], [-7.207, 5.244, 16.793], [-8.472, 10.362, 16.8], [-9.343, 7.352, 16.8], [0.89, 4.834, 16.808], [0.063, 1.835, 16.805], [-2.105, 3.967, 16.803], [-5.484, 4.832, 19.036], [-2.495, 5.688, 19.04], [-7.62, 6.964, 19.039], [-4.628, 7.821, 19.035], [-9.756, 9.102, 19.032], [-6.766, 9.955, 19.038], [-0.359, 3.55, 19.033], [2.636, 4.404, 19.031], [-3.352, 2.696, 19.038], [-5.901, 6.548, 20.288], [-2.91, 7.404, 20.288], [-8.04, 8.683, 20.287], [-5.047, 9.537, 20.288], [1.363, 3.128, 20.28], [-11.032, 7.829, 20.282], [-0.775, 5.266, 20.287], [-1.63, 2.273, 20.283], [-3.766, 4.412, 20.289], [-4.187, 6.128, 21.543], [-1.196, 6.982, 21.542], [-6.324, 8.263, 21.542], [-7.178, 5.272, 21.542], [-8.462, 10.401, 21.538], [-9.317, 7.408, 21.54], [0.942, 4.844, 21.538], [0.087, 1.853, 21.537], [-2.05, 3.989, 21.54], [-5.457, 4.86, 23.779], [-2.466, 5.713, 23.778], [-7.594, 6.995, 23.778], [-4.602, 7.851, 23.779], [-9.731, 9.132, 23.776], [-6.74, 9.986, 23.777], [-0.327, 3.576, 23.776], [2.664, 4.432, 23.775], [-3.32, 2.72, 23.777], [-4.189, 6.128, 26.014], [-1.197, 6.982, 26.012], [-6.324, 8.264, 26.014], [-7.179, 5.274, 26.016], [-8.462, 10.402, 26.01], [-9.316, 7.409, 26.012], [0.941, 4.846, 26.01], [0.086, 1.855, 26.01], [-2.051, 3.99, 26.01], [-5.904, 6.546, 27.267], [-2.912, 7.4, 27.265], [-8.041, 8.683, 27.26], [-5.05, 9.537, 27.264], [1.362, 3.129, 27.259], [-11.033, 7.83, 27.258], [-0.774, 5.262, 27.259], [-1.628, 2.272, 27.259], [-3.767, 4.407, 27.261], [-5.481, 4.829, 28.519], [-2.49, 5.681, 28.513], [-7.623, 6.97, 28.519], [-4.628, 7.823, 28.521], [-9.759, 9.108, 28.512], [-6.77, 9.962, 28.513], [-0.352, 3.548, 28.517], [2.638, 4.405, 28.515], [-3.345, 2.69, 28.513], [-4.198, 6.085, 30.754], [-1.223, 6.921, 30.755], [-6.377, 8.25, 30.747], [-7.204, 5.251, 30.75], [-8.5, 10.37, 30.764], [-9.373, 7.384, 30.752], [0.912, 4.812, 30.763], [0.061, 1.82, 30.767], [-2.088, 3.94, 30.756]]}, "structure_relaxed_in_r2scan": {"lattice_angstrom": [[3.846, 3.846, 0.0], [-11.539, 7.693, 0.0], [-3.387, 1.5, 47.565]], "species": ["Ta", "Ta", "Ta", "Ta", "Ta", "Ta", "Ta", "Ta", "Ta", "C", "C", "C", "C", "C", "C", "C", "C", "C", "Ta", "Ta", "Ta", "Ta", "Ta", "Ta", "Ta", "Ta", "Ta", "Si", "Si", "Si", "Si", "Si", "Ta", "Si", "Si", "Si", "Si", "Si", "Si", "Si", "Si", "Si", "Si", "Si", "Si", "Si", "Si", "Si", "Si", "Si", "Si", "Si", "Si", "Si", "Si", "Si", "Si", "Si", "Si", "Si", "Si", "Si", "Si", "Si", "Si", "Si", "Si", "Si", "Si", "Si", "Si", "Si", "Si", "Si", "Si", "Si", "Si", "Si", "Si", "Si", "Si", "Si", "Si", "Si", "Si", "Si", "Si", "Si", "Si", "Si", "Si", "Si", "Si", "Si", "Si", "Si", "Si", "Si", "Si", "Si", "Si", "Si", "Si", "Ta", "Si", "Si", "Si", "Si", "Si", "Ta", "Ta", "Ta", "Ta", "Ta", "Ta", "Ta", "Ta", "Ta", "C", "C", "C", "C", "C", "C", "C", "C", "C", "Ta", "Ta", "Ta", "Ta", "Ta", "Ta", "Ta", "Ta", "Ta", "Al", "Al", "Al", "Al", "Al", "Al", "Al", "Al", "Al", "Ta", "Ta", "Ta", "Ta", "Ta", "Ta", "Ta", "Ta", "Ta", "C", "C", "C", "C", "C", "C", "C", "C", "C", "Ta", "Ta", "Ta", "Ta", "Ta", "Ta", "Ta", "Ta", "Ta", "Al", "Al", "Al", "Al", "Al", "Al", "Al", "Al", "Al", "Ta", "Ta", "Ta", "Ta", "Ta", "Ta", "Ta", "Ta", "Ta", "C", "C", "C", "C", "C", "C", "C", "C", "C", "Ta", "Ta", "Ta", "Ta", "Ta", "Ta", "Ta", "Ta", "Ta", "Al", "Al", "Al", "Al", "Al", "Al", "Al", "Al", "Al"], "cartesian_positions_angstrom": [[-1.26, 6.332, -14.646], [-2.1, 3.311, -14.62], [-4.27, 5.482, -14.611], [-8.519, 9.733, -14.591], [-3.397, 8.454, -14.584], [0.892, 4.156, -14.604], [-9.364, 6.736, -14.574], [0.023, 1.189, -14.585], [-6.377, 7.573, -14.569], [0.444, 5.87, -13.398], [-2.511, 5.049, -13.424], [-6.792, 9.309, -13.348], [-7.631, 6.292, -13.297], [-5.528, 4.218, -13.345], [-9.799, 8.476, -13.325], [-4.664, 7.186, -13.294], [2.591, 3.782, -13.322], [-0.383, 2.895, -13.317], [-3.783, 3.798, -12.2], [-8.051, 8.047, -12.118], [-7.262, 11.044, -12.12], [-0.82, 4.639, -12.137], [-2.94, 6.763, -12.117], [-5.073, 8.889, -12.003], [1.316, 2.47, -12.068], [-1.734, 1.65, -12.041], [-5.927, 5.89, -11.916], [-3.706, 5.216, -10.141], [0.1, 6.094, -10.127], [0.054, 1.186, -10.122], [-7.747, 9.609, -10.03], [-7.808, 6.618, -10.029], [-3.845, 7.797, -9.652], [-1.818, 5.794, -8.836], [-5.764, 5.85, -9.03], [-5.808, 9.599, -8.765], [-1.829, 1.884, -8.876], [1.831, 1.967, -8.805], [-1.928, 7.748, -7.521], [-1.844, 3.842, -7.51], [-5.716, 7.67, -7.45], [-9.619, 7.711, -7.455], [1.863, 3.872, -7.451], [3.821, 3.844, -6.122], [-3.807, 7.694, -6.102], [-7.686, 7.687, -6.123], [-0.008, 3.853, -6.075], [-3.81, 3.86, -6.173], [0.0, 1.923, -4.76], [-7.693, 5.77, -4.76], [-7.693, 9.616, -4.76], [0.0, 5.77, -4.76], [-3.846, 5.77, -4.76], [-5.77, 9.616, -3.4], [-1.923, 5.77, -3.4], [-5.77, 5.77, -3.4], [1.923, 1.923, -3.4], [-1.923, 1.923, -3.4], [-9.616, 7.693, -2.04], [-1.923, 7.693, -2.04], [-5.77, 7.693, -2.04], [1.923, 3.846, -2.04], [-1.923, 3.846, -2.04], [-3.846, 7.693, -0.68], [0.0, 3.846, -0.68], [-3.846, 3.846, -0.68], [-7.693, 7.693, -0.68], [3.846, 3.846, -0.68], [-7.693, 5.77, 0.68], [0.0, 5.77, 0.68], [-3.846, 5.77, 0.68], [-7.693, 9.616, 0.68], [0.0, 1.923, 0.68], [-1.923, 5.77, 2.04], [1.923, 1.923, 2.04], [-1.923, 1.923, 2.04], [-5.77, 5.77, 2.04], [-5.77, 9.616, 2.04], [-1.923, 7.693, 3.4], [1.923, 3.846, 3.4], [-1.923, 3.846, 3.4], [-5.77, 7.693, 3.4], [-9.616, 7.693, 3.4], [0.0, 3.846, 4.76], [-7.693, 7.693, 4.76], [3.846, 3.846, 4.76], [-3.846, 3.846, 4.76], [-3.846, 7.693, 4.76], [0.041, 5.77, 6.1], [-7.699, 9.623, 6.075], [0.038, 1.936, 6.172], [-3.838, 5.764, 6.121], [-7.715, 5.767, 6.12], [-5.827, 9.641, 7.448], [-5.77, 5.787, 7.452], [-1.867, 5.745, 7.448], [-9.535, 9.611, 7.509], [-1.925, 1.976, 7.518], [-5.856, 7.736, 8.803], [-9.514, 7.652, 8.872], [-1.957, 7.674, 8.761], [-1.913, 3.924, 9.025], [2.033, 3.87, 8.834], [0.007, 5.869, 9.648], [-3.956, 4.689, 10.025], [-3.894, 7.681, 10.027], [-7.63, 6.951, 10.118], [0.107, 0.319, 10.122], [0.144, 3.288, 10.136], [-2.067, 3.963, 11.91], [-9.413, 7.416, 12.036], [-6.362, 8.235, 12.061], [-1.213, 6.961, 12.001], [0.921, 4.836, 12.11], [-7.247, 5.27, 12.115], [-8.499, 10.403, 12.131], [-4.19, 6.119, 12.114], [0.077, 1.87, 12.194], [-5.087, 9.548, 13.315], [-8.061, 8.66, 13.311], [-0.802, 5.258, 13.289], [-5.937, 6.55, 13.32], [-1.666, 2.291, 13.338], [-3.77, 4.365, 13.293], [-2.931, 7.382, 13.343], [1.35, 3.122, 13.418], [-11.081, 7.789, 13.392], [-7.654, 6.955, 14.578], [-2.514, 5.646, 14.564], [-6.785, 9.922, 14.596], [-5.502, 4.809, 14.568], [-3.379, 2.681, 14.578], [-4.656, 7.807, 14.585], [-9.778, 9.076, 14.613], [-0.408, 3.555, 14.604], [2.602, 4.406, 14.638], [-4.236, 6.077, 16.806], [-1.261, 6.937, 16.807], [-6.378, 8.204, 16.819], [-7.225, 5.229, 16.811], [-8.512, 10.349, 16.824], [-9.369, 7.346, 16.824], [0.866, 4.814, 16.83], [0.041, 1.825, 16.83], [-2.126, 3.936, 16.819], [-5.502, 4.818, 19.037], [-2.513, 5.672, 19.041], [-7.639, 6.952, 19.041], [-4.646, 7.809, 19.036], [-9.777, 9.089, 19.043], [-6.785, 9.943, 19.042], [-0.378, 3.538, 19.044], [2.615, 4.392, 19.037], [-3.372, 2.683, 19.043], [-5.916, 6.542, 20.294], [-2.925, 7.397, 20.294], [-8.053, 8.677, 20.297], [-5.062, 9.531, 20.297], [1.348, 3.122, 20.294], [-11.047, 7.822, 20.295], [-0.79, 5.26, 20.299], [-1.645, 2.267, 20.296], [-3.78, 4.407, 20.298], [-4.194, 6.13, 21.551], [-1.203, 6.984, 21.552], [-6.33, 8.264, 21.553], [-7.184, 5.274, 21.551], [-8.468, 10.402, 21.551], [-9.322, 7.409, 21.554], [0.936, 4.845, 21.552], [0.08, 1.853, 21.552], [-2.057, 3.99, 21.554], [-5.455, 4.867, 23.776], [-2.465, 5.722, 23.776], [-7.593, 7.0, 23.776], [-4.599, 7.858, 23.776], [-9.729, 9.141, 23.776], [-6.74, 9.993, 23.776], [-0.327, 3.583, 23.776], [2.665, 4.439, 23.776], [-3.321, 2.727, 23.776], [-4.19, 6.13, 26.0], [-1.198, 6.984, 25.998], [-6.326, 8.266, 25.998], [-7.18, 5.274, 26.0], [-8.464, 10.405, 26.0], [-9.318, 7.412, 25.997], [0.94, 4.848, 25.999], [0.084, 1.858, 25.999], [-2.053, 3.992, 25.997], [-5.912, 6.544, 27.257], [-2.922, 7.397, 27.256], [-8.05, 8.682, 27.251], [-5.059, 9.535, 27.254], [1.354, 3.125, 27.255], [-11.04, 7.828, 27.252], [-0.783, 5.26, 27.253], [-1.637, 2.271, 27.255], [-3.774, 4.405, 27.254], [-5.496, 4.818, 28.51], [-2.504, 5.672, 28.51], [-7.637, 6.96, 28.508], [-4.643, 7.814, 28.516], [-9.772, 9.094, 28.51], [-6.784, 9.952, 28.508], [-0.366, 3.538, 28.515], [2.625, 4.393, 28.514], [-3.358, 2.681, 28.51], [-4.227, 6.08, 30.73], [-1.238, 6.923, 30.731], [-6.389, 8.239, 30.726], [-7.214, 5.251, 30.726], [-8.516, 10.36, 30.748], [-9.381, 7.36, 30.736], [0.906, 4.806, 30.744], [0.049, 1.808, 30.749], [-2.092, 3.935, 30.736]]}}, {"contact_face": "(0001)", "contact_strains_percent": [6.1, 2.1], "area_angstrom2": 44.4, "formula": "C15Al10Si47Ta32", "electron_barrier_eV": 0.2, "hole_barrier_eV": 0.92, "interface_energy_J_per_m2": 0.74, "rough_electron_barriers_at_the_semiconductors_upper_and_lower_faces_from_the_field_in_its_middle_eV": [0.28, 0.12], "depth_of_the_deepest_atom_whose_bonding_differs_from_the_bulks_angstrom": 4.2, "k_mesh": [6, 4, 1], "largest_force_eV_per_angstrom": 0.058, "relaxation_settled": true, "thickest_mixed_layer_angstrom": 0.4, "contact_atoms": 57, "contact_atoms_over_3.6_angstrom_from_the_semiconductors": 38, "structure_from_the_learned_potential": {"lattice_angstrom": [[3.846, 3.846, 0.0], [-7.693, 3.846, 0.0], [1.144, 1.89, 39.296]], "species": ["Ta", "Ta", "Ta", "Ta", "Ta", "C", "C", "C", "C", "C", "Ta", "Ta", "Ta", "Ta", "Ta", "Si", "Si", "Si", "Ta", "Si", "Si", "Si", "Si", "Si", "Si", "Si", "Si", "Si", "Si", "Si", "Si", "Si", "Si", "Si", "Si", "Si", "Si", "Si", "Si", "Si", "Si", "Si", "Si", "Si", "Si", "Si", "Si", "Si", "Si", "Si", "Si", "Si", "Si", "Si", "Si", "Si", "Si", "Si", "Si", "Si", "Ta", "Si", "Si", "Si", "Ta", "Ta", "Ta", "Ta", "Ta", "C", "C", "C", "C", "C", "Ta", "Ta", "Ta", "Ta", "Ta", "Al", "Al", "Al", "Al", "Al", "Ta", "Ta", "Ta", "Ta", "Ta", "C", "C", "C", "C", "C", "Ta", "Ta", "Ta", "Ta", "Ta", "Al", "Al", "Al", "Al", "Al"], "cartesian_positions_angstrom": [[-2.267, 4.77, -14.448], [-3.02, 1.664, -14.443], [-5.378, 4.021, -14.41], [0.055, 2.427, -14.404], [3.08, 3.225, -14.394], [-0.989, 6.054, -13.291], [-4.08, 5.318, -13.268], [-1.756, 2.946, -13.254], [0.543, 0.66, -13.195], [1.344, 3.707, -13.183], [-3.559, 3.504, -12.135], [-0.448, 4.231, -12.108], [-2.779, 6.553, -12.008], [-1.208, 1.161, -11.968], [1.861, 1.913, -11.865], [-3.814, 1.939, -10.086], [-0.068, 2.68, -10.096], [-3.786, 5.008, -10.089], [-3.882, 7.649, -9.639], [1.9, 1.912, -8.966], [-1.906, 5.813, -8.826], [-1.911, 1.897, -8.808], [-5.826, 3.881, -7.478], [1.983, 3.81, -7.484], [-1.922, 3.862, -7.478], [-3.849, 3.854, -6.137], [3.846, 3.845, -6.074], [0.008, 3.842, -6.14], [-3.846, 5.77, -4.76], [0.0, 1.923, -4.76], [0.0, 5.77, -4.76], [-1.923, 1.923, -3.4], [-1.923, 5.77, -3.4], [1.923, 1.923, -3.4], [-1.923, 3.846, -2.04], [-5.77, 3.846, -2.04], [1.923, 3.846, -2.04], [3.846, 3.846, -0.68], [0.0, 3.846, -0.68], [-3.846, 3.846, -0.68], [0.0, 1.923, 0.68], [0.0, 5.77, 0.68], [-3.846, 5.77, 0.68], [-1.923, 5.77, 2.04], [1.923, 1.923, 2.04], [-1.923, 1.923, 2.04], [-5.77, 3.846, 3.4], [1.923, 3.846, 3.4], [-1.923, 3.846, 3.4], [0.0, 3.846, 4.76], [-3.846, 3.846, 4.76], [0.0, 0.0, 4.76], [-0.014, 5.765, 6.14], [-3.971, 5.781, 6.066], [0.135, 1.916, 6.127], [-1.826, 1.907, 7.382], [-2.108, 5.756, 7.422], [1.982, 2.076, 7.677], [-2.114, 3.81, 8.704], [2.38, 4.108, 9.075], [-0.051, 5.73, 9.082], [-4.85, 4.485, 9.365], [-2.919, 6.814, 9.386], [0.088, 3.052, 9.402], [0.4, 1.214, 11.241], [-1.836, 3.577, 11.342], [1.166, 4.352, 11.404], [-4.184, 5.87, 11.454], [-4.985, 2.836, 11.451], [-1.349, 1.802, 12.537], [1.674, 2.522, 12.545], [-3.644, 4.089, 12.602], [-0.616, 4.854, 12.63], [-2.927, 7.182, 12.656], [2.979, 3.866, 13.756], [-0.072, 3.043, 13.766], [-3.152, 2.299, 13.777], [-5.504, 4.627, 13.798], [-2.396, 5.364, 13.804], [-4.932, 2.819, 15.962], [-1.857, 3.568, 15.961], [0.41, 1.29, 15.958], [-4.199, 5.932, 15.959], [1.207, 4.352, 15.96], [-2.398, 5.377, 18.13], [-3.169, 2.302, 18.14], [2.985, 3.84, 18.14], [-5.473, 4.607, 18.127], [-0.094, 3.073, 18.14], [-2.911, 7.162, 19.323], [-3.686, 4.088, 19.329], [-1.38, 1.785, 19.327], [1.701, 2.547, 19.32], [-0.613, 4.861, 19.331], [-4.977, 2.802, 20.534], [-1.899, 3.571, 20.532], [0.412, 1.262, 20.506], [-4.206, 5.877, 20.516], [1.179, 4.339, 20.513], [-2.45, 5.356, 22.7], [-3.175, 2.238, 22.698], [2.96, 3.83, 22.698], [-5.535, 4.619, 22.701], [-0.081, 3.026, 22.697]]}, "structure_relaxed_in_r2scan": {"lattice_angstrom": [[3.846, 3.846, 0.0], [-7.693, 3.846, 0.0], [1.102, 1.888, 39.294]], "species": ["Ta", "Ta", "Ta", "Ta", "Ta", "C", "C", "C", "C", "C", "Ta", "Ta", "Ta", "Ta", "Ta", "Si", "Si", "Si", "Ta", "Si", "Si", "Si", "Si", "Si", "Si", "Si", "Si", "Si", "Si", "Si", "Si", "Si", "Si", "Si", "Si", "Si", "Si", "Si", "Si", "Si", "Si", "Si", "Si", "Si", "Si", "Si", "Si", "Si", "Si", "Si", "Si", "Si", "Si", "Si", "Si", "Si", "Si", "Si", "Si", "Si", "Ta", "Si", "Si", "Si", "Ta", "Ta", "Ta", "Ta", "Ta", "C", "C", "C", "C", "C", "Ta", "Ta", "Ta", "Ta", "Ta", "Al", "Al", "Al", "Al", "Al", "Ta", "Ta", "Ta", "Ta", "Ta", "C", "C", "C", "C", "C", "Ta", "Ta", "Ta", "Ta", "Ta", "Al", "Al", "Al", "Al", "Al"], "cartesian_positions_angstrom": [[-2.227, 4.763, -14.454], [-2.986, 1.671, -14.446], [-5.33, 4.019, -14.43], [0.096, 2.427, -14.413], [3.127, 3.224, -14.403], [-0.949, 6.056, -13.292], [-4.052, 5.308, -13.249], [-1.717, 2.967, -13.262], [0.588, 0.665, -13.2], [1.379, 3.702, -13.201], [-3.511, 3.49, -12.121], [-0.393, 4.236, -12.1], [-2.743, 6.56, -12.022], [-1.17, 1.164, -12.008], [1.891, 1.91, -11.862], [-3.84, 1.95, -10.057], [-0.077, 2.674, -10.1], [-3.766, 5.021, -10.084], [-3.844, 7.676, -9.688], [1.917, 1.923, -9.03], [-1.92, 5.804, -8.774], [-1.914, 1.88, -8.799], [-5.82, 3.888, -7.477], [1.952, 3.808, -7.488], [-1.926, 3.835, -7.455], [-3.861, 3.859, -6.13], [3.835, 3.85, -6.096], [0.004, 3.831, -6.124], [-3.846, 5.77, -4.76], [0.0, 1.923, -4.76], [0.0, 5.77, -4.76], [-1.923, 1.923, -3.4], [-1.923, 5.77, -3.4], [1.923, 1.923, -3.4], [-1.923, 3.846, -2.04], [-5.77, 3.846, -2.04], [1.923, 3.846, -2.04], [3.846, 3.846, -0.68], [0.0, 3.846, -0.68], [-3.846, 3.846, -0.68], [0.0, 1.923, 0.68], [0.0, 5.77, 0.68], [-3.846, 5.77, 0.68], [-1.923, 5.77, 2.04], [1.923, 1.923, 2.04], [-1.923, 1.923, 2.04], [-5.77, 3.846, 3.4], [1.923, 3.846, 3.4], [-1.923, 3.846, 3.4], [0.0, 3.846, 4.76], [-3.846, 3.846, 4.76], [0.0, 0.0, 4.76], [0.008, 5.759, 6.14], [-3.958, 5.781, 6.076], [0.148, 1.917, 6.124], [-1.806, 1.86, 7.386], [-2.083, 5.791, 7.424], [1.985, 2.06, 7.71], [-2.077, 3.815, 8.699], [2.432, 4.086, 9.112], [-0.012, 5.731, 9.055], [-4.647, 4.457, 9.305], [-2.882, 6.847, 9.403], [0.123, 3.014, 9.386], [0.355, 1.242, 11.268], [-1.894, 3.595, 11.322], [1.124, 4.372, 11.39], [-4.214, 5.876, 11.457], [-4.985, 2.847, 11.426], [-1.386, 1.821, 12.523], [1.663, 2.548, 12.532], [-3.67, 4.101, 12.61], [-0.645, 4.867, 12.603], [-2.942, 7.182, 12.638], [2.956, 3.874, 13.753], [-0.095, 3.07, 13.755], [-3.169, 2.311, 13.764], [-5.516, 4.628, 13.782], [-2.402, 5.376, 13.786], [-4.932, 2.849, 15.948], [-1.864, 3.592, 15.946], [0.405, 1.306, 15.945], [-4.195, 5.95, 15.944], [1.191, 4.376, 15.947], [-2.412, 5.386, 18.112], [-3.184, 2.312, 18.121], [2.969, 3.85, 18.119], [-5.491, 4.617, 18.111], [-0.109, 3.082, 18.122], [-2.924, 7.169, 19.314], [-3.697, 4.096, 19.319], [-1.391, 1.79, 19.319], [1.69, 2.554, 19.312], [-0.624, 4.867, 19.321], [-4.982, 2.804, 20.525], [-1.904, 3.572, 20.527], [0.408, 1.263, 20.504], [-4.211, 5.881, 20.514], [1.174, 4.341, 20.511], [-2.455, 5.349, 22.691], [-3.202, 2.24, 22.689], [2.95, 3.824, 22.686], [-5.543, 4.599, 22.69], [-0.109, 3.018, 22.686]]}}], "notes_on_the_results": {"notes": ["the search could add or remove atoms at the chemical potentials given, as if from a reservoir, and the interface energy includes what that gained; had the two crystals been their only source, with pure elements left over, the same cells would give 1.84 J/m², or less if those elements reacted in turn"]}, "run_times": ["structure search with the learned potential PET-MAD, 3 runs (104 to 256 atoms): 540 to 1,429 s each on 16 vCPUs (AMD EPYC, Intel Xeon).", "r²SCAN relaxation in our DFT code, 2 runs (104 to 217 atoms): 111 to 403 s each on 16 vCPUs (AMD EPYC, Intel Xeon).", "r²SCAN single point in our DFT code (217 atoms): 1,080 s on 16 vCPUs (AMD EPYC).", "r²SCAN single point in our DFT code (104 atoms): 70 s on 16 vCPUs (AMD EPYC)."]}